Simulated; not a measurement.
{"formula": "Ti4InC2Bi", "space_group": "P-6m2", "property": "plasma frequency and Fermi velocity", "method": {"name": "r²SCAN", "program": "The DFT code and BoltzTraP2 26.3.1", "known_error": "In our tests on 28 metals, its plasma frequencies missed the measured ones by 13% in the median and were mostly too high, most of all in the magnets Fe and FeSn, at 1.7 and 2.6 times the measured."}, "notes": ["BoltzTraP2 interpolated the bands from 340 irreducible k-points. The sums over the Fermi surface are at 300 K, without spin–orbit coupling. The plasma frequency is Drude's, unscreened. All electrons are taken to have one mean free path λ, which isn't calculated. Correlations that make electrons heavier are left out."], "structure": {"cell": {"a": 3.207, "c": 13.897}, "sites": [["Ti", "2g", 0, 0, 0.3282], ["Ti", "2h", "1/3", "2/3", 0.1729], ["In", "1a", 0, 0, 0], ["C", "2i", "2/3", "1/3", 0.2513], ["Bi", "1d", "1/3", "2/3", 0.5]], "relaxed_in": "r²SCAN", "starting_structure": "a calculated one from the Open Quantum Materials Database"}, "values": {"plasma_frequency_eV": 3.88, "rms_fermi_velocity_1e5_m_per_s": 4.88, "resistivity_times_mean_free_path_1e-16_ohm_m2": 17.1, "lowest_plasma_frequency_eV": 1.39, "highest_plasma_frequency_eV": 4.65, "resistivity_times_mean_free_path_along_best_axis_1e-16_ohm_m2": 12.1, "resistivity_times_mean_free_path_along_worst_axis_1e-16_ohm_m2": 103}, "ground_state": {"method": "r²SCAN", "program": "dft", "energy_above_hull_meV_per_atom": 49, "magnetic_order": "none"}, "notes_on_the_results": {"notes": ["The plasma frequency is 4.65 eV in the ab plane and 1.39 along c, with a root mean square of 3.88. On their own k-mesh, these sums have 0.37 states per eV and atom at the Fermi level.", "The resistivity times λ is 12.1 × 10⁻¹⁶ Ω m² in the ab plane and 103 along c, with a harmonic mean of 17.1."]}, "run_times": {"this_property": ["r²SCAN single point with band energies, 2 runs (8 atoms, 432 k-points): 18 s (bands at 81 k-points) and 23 s (bands at 132 k-points) on 4 vCPUs (AMD EPYC).", "r²SCAN single point with band energies, 3 runs (8 atoms, 432 k-points): from 13 s (bands at 340 k-points) to 16 s (bands at 320 k-points) on 16 vCPUs (AMD EPYC), summing to 45 s.", "BoltzTraP2, band interpolation and Boltzmann transport, 3 runs (8 atoms, 7 bands): from 6 s (81 irreducible k-points) to 6 s (340 irreducible k-points) on 4 vCPUs (AMD EPYC), summing to 18 s.", "Together these used 16 vCPU-minutes."]}}